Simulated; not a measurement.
{"formula": "Hf2AgZn", "space_group": "P4mm", "property": "orbital make-up of the electronic states", "method": {"name": "r²SCAN, with Löwdin's projections of the states", "program": "our DFT code", "known_error": "In our tests on 61 crystals, our DFT code and VASP agreed within 0.05 eV on a centre and 1 point on a share nine times in ten, but another choice of orbitals often changes a share by 10 to 60% of itself, and typically moves a centre by 0.1 eV, or by 0.3 for an early metal's d and 0.7 for a metal's p."}, "notes": ["Our DFT code projects the states on free atoms' orbitals, made orthogonal by Löwdin's method, and our own script averages over energy, so counts and shares are approximate.", "A shell's centre is the mean energy of the middle 80% of its filled states, over all its element's atoms, and its marks are the means around their 10% and 90% points. Its count includes its share of the bonds, so a formally empty shell has one too.", "In our tests against measurement (in arXiv:1505.05245 and arXiv:2007.11150), r²SCAN put the d states of Zn and Cd 1.6 to 3.2 eV too high.", "Energies are from the Fermi level, and states are counted down to −12 eV, or −17 for Hf 5d and Zn 3d. A shell may have gaps between its marks, so its centre is a mean and needn't be a level. Weight in a distant band can pull a mark far out, and the centre too.", "Densities of states are of both spins, and are converged to about 5%, except beside narrow peaks and in dips. Those at the Fermi level are averaged over about 0.1 eV, so beside a steep edge they take in its tail.", "The rest of the states lies in shells that aren't named, such as most elements' outer s, or in no orbital, as between the atoms. Most metals' empty p shells aren't projected on, so their neighbours' counts and shares take in part of that weight.", "These states are calculated without spin–orbit coupling, which would split Hf 5d."], "caution": "The crystal's structure or ground state is in some doubt; see the notes after the results.", "structure": {"cell": {"a": 3.144, "c": 7.624}, "sites": [["Hf", "1a", 0, 0, 0], ["Hf", "1b", 0.5, 0.5, 0.276], ["Ag", "1a", 0, 0, 0.5463], ["Zn", "1b", 0.5, 0.5, 0.7452]], "relaxed_in": "r²SCAN", "starting_structure": "a guess, made by putting other elements into a known structure and scaling its cell"}, "values": {"filled_shells": {"Hf 5d": {"electrons_per_atom": 3.2, "centre_eV": -1.75, "lower_mark_eV": -4.4, "upper_mark_eV": -0.5}, "Ag 4d": {"electrons_per_atom": 9.8, "centre_eV": -5.25, "lower_mark_eV": -6.3, "upper_mark_eV": -4.2}, "Zn 3d": {"electrons_per_atom": 10.0, "centre_eV": -7.53, "lower_mark_eV": -7.7, "upper_mark_eV": -7.0}}, "states_at_the_fermi_level_per_eV_per_atom": 0.3, "mean_states_per_eV_per_atom_in_ranges_from_the_fermi_level": {"−1.5 to 0 eV": 0.7, "−0.3 to 0 eV": 0.33, "0 to 0.3 eV": 0.3, "0 to 1.5 eV": 0.56}, "shares_at_the_fermi_level_percent": {"Hf 5d": 61, "Ag 4d": 3, "the rest": 36}, "states_at_the_fermi_level_per_eV_per_atom_of_its_element": {"Hf 5d": 0.37, "Ag 4d": 0.035, "Zn 3d": 0.006}}, "ground_state": {"method": "r²SCAN", "program": "our DFT code", "energy_above_hull_meV_per_atom": 43, "magnetic_order": "none"}, "notes_on_the_results": {"notes": ["Within 1.5 eV of the Fermi level the density of states, per eV and atom and averaged over about 0.1 eV, is highest (1.18) at −0.85 eV. It stays above half of that from −1.13 to −0.43 eV. Within 1.5 eV of the Fermi level it is lowest (0.29) at +0.15 eV.", "The remaining notes are on the crystal's structure and ground state.", "The crystal's relaxation moved far from the starting structure."]}, "run_times": {"this_property": ["Our DFT code, r²SCAN single point with density of states (4 atoms, 605 k-points, 3,969-point k-mesh for the density of states): 45 s on 4 vCPUs (AMD EPYC)."]}}